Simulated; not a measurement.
{"formula": "Bi2MnSe4", "space_group": "Fd-3m", "property": "relaxed structure and formation energy", "method": {"name": "r²SCAN+rVV10", "program": "dft"}, "notes": ["A learned potential took the relaxation's first steps, and DFT finished it. No distortion of lower symmetry was looked for, except any that an order of spins or orbitals brings, so the crystal may be unstable against one.", "The values with spin–orbit coupling rest on a further run, with no atom moved and the spins started along c. All the others leave it out. In our tests on four compounds of Pb, formation energies lay 0.12 eV per atom below measured enthalpies on average without the coupling, and 0.03 below with it.", "The hull is built from a list of measured and predicted phases of these elements, in the same method. Most of those were relaxed by a learned potential and then loosely by DFT, which in a few left the potential's cell as it was.", "In our tests the cohesive energies of 22 transition metals missed by 0.4 eV per atom on average, and a compound carries its elements' errors in proportion.", "Without spin–orbit coupling, which lowers free atoms of Tl, Pb, Bi and Po, the cohesive energy is too high.", "Without spin–orbit coupling, the gap in r²SCAN+rVV10 of a compound of Pb, Bi or Po can be far wider than the real one, as it is in PbTe and Bi₂Te₃.", "With spin–orbit coupling a gap in r²SCAN+rVV10 is usually too narrow, so it needn't be nearer the real one than the gap without.", "r²SCAN+rVV10 can choose the wrong magnetic order, or give one to a crystal that really has none."], "values": {"formation_energy_eV_per_atom": -0.528, "energy_above_hull_meV_per_atom": 51, "cohesive_energy_eV_per_atom": 3.29, "band_gap_eV": 1.52, "gap_is_direct": false, "least_direct_gap_eV": 1.85, "density_g_per_cm3": 6.52, "volume_Å3_per_atom": 28.69, "magnetic_order": "antiferromagnetic", "kind_of_order_is_decided_in_this_method": true, "net_moment_μB_per_formula_unit": 0.0, "formation_energy_with_spin_orbit_eV_per_atom": -0.444, "band_gap_with_spin_orbit_eV": 1.11, "dimensions_of_bonding": 3, "is_polar": false, "nearest_neighbours_Å": {"Mn–Se": 2.54, "Bi–Se": 2.93}, "neighbours": {"Bi": "6 Se at 2.93 Å [BiSe₆ octahedron]", "Mn": "4 Se at 2.54 Å [MnSe₄ tetrahedron]", "Se": "1 Mn at 2.54 Å and 3 Bi at 2.93 Å"}, "lowest_mixture_of_other_formulas": [{"formula": "Bi2Se3", "space_group": "R-3m", "share_of_atoms": 0.714, "formation_energy_eV_per_atom": -0.439, "structure_is_from": "the Materials Project"}, {"formula": "MnSe", "space_group": "P6_3/mmc", "share_of_atoms": 0.286, "formation_energy_eV_per_atom": -0.93, "structure_is_from": "the Materials Project"}], "energy_above_that_mixture_meV_per_atom": 51}, "structure": {"origin_choice": 2, "cell": {"a": 11.712}, "sites": [["Bi", "16c", 0, 0, 0], ["Mn", "8b", 0.375, 0.375, 0.375], ["Se", "32e", 0.25, 0.25, 0.25]], "relaxed_in": "r²SCAN+rVV10", "before_relaxation": {"source": "a calculated one from the Alexandria database", "space_group": "Fd-3m", "origin_choice": 2, "cell": {"a": 11.827}, "sites": [["Bi", "16c", 0, 0, 0], ["Mn", "8b", 0.375, 0.375, 0.375], ["Se", "32e", 0.2503, 0.2503, 0.2503]]}}, "notes_on_the_results": {"notes": ["Through its 6 Se, Bi shares edges with 6 Bi, and corners with 6 Mn. Through its 4 Se, Mn shares corners with 12 Bi.", "The formation energy is relative to rhombohedral Bi, antiferromagnetic δ-Mn (lower in r²SCAN+rVV10 than its usual form) and trigonal Se.", "Another structure of this formula, one from the Materials Project in space group C2/m, lies 50 meV per atom below the crystal. That structure has a formation energy of −0.578 eV per atom and 26.4 Å³ per atom, and is listed with 14 atoms in its primitive cell. On its own mesh of k-points, that structure's gap is 1.1 eV in r²SCAN+rVV10 (a full calculation may find another magnetic order, and a gap that differs by about 1 eV). The Materials Project or the COD lists a sample in that space group.", "The band gap is indirect, from X to Γ. The least direct gap lies at L."], "on_the_method": {"known_error": "On compounds with a large volume per atom in our tests, it missed measured formation enthalpies by 0.06 eV per atom and volumes by 1.7% on average. Its competing phases and elements may have used any of our builds. Put on one zero, their energies agreed within 0.13 meV per atom in nine of ten, but about one magnetic run in fifty ended in another state."}}, "run_times": {"relaxation_and_ground_state": ["The learned potential PET-OMat, first guess at the structure, which DFT may not use (14 atoms): 7 s on 4 vCPUs (Intel Xeon).", "r²SCAN+rVV10 single point, 6 runs (14 atoms, spin-polarised): from 15 s (3×3×3 k-mesh, light settings) to 43 s (5×5×5 k-mesh) on 4 vCPUs, summing to 2.4 min.", "r²SCAN+rVV10 single point, 4 runs (28 atoms, 16 k-points, spin-polarised, light settings): 6 to 11 s each on 16 vCPUs (AMD EPYC), summing to 33 s.", "r²SCAN+rVV10 relaxation, 2 runs (14 atoms, spin-polarised): 10 s (3×3×3 k-mesh, 4 steps) and 13 s (4×4×4 k-mesh, 5 steps) on 16 vCPUs (AMD EPYC).", "r²SCAN+rVV10 single point with band energies, 3 runs (14 atoms, 5×5×5 k-mesh, spin-polarised): from 17 s (bands at 22 k-points) to 19 s (bands at 23 k-points) on 16 vCPUs (AMD EPYC), summing to 54 s.", "r²SCAN+rVV10 single point with band energies (14 atoms, 16 k-points, bands at 8 k-points, spin-polarised): 31 s on 4 vCPUs (AMD EPYC).", "r²SCAN+rVV10+SOC single point with band energies, 2 runs (14 atoms, 16 k-points): 21 s (bands at 8 k-points) and 25 s (with a search for the band edges over many further k-points) on 16 vCPUs (AMD EPYC).", "Together these used 54 vCPU-minutes."]}}